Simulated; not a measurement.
{"formula": "Nb8V2Mo", "space_group": "C2/m", "property": "plasma frequency and Fermi velocity", "method": {"name": "r²SCAN", "program": "The DFT code and BoltzTraP2 26.3.1", "known_error": "In our tests on 28 metals, its plasma frequencies missed the measured ones by 13% in the median and were mostly too high, most of all in the magnets Fe and FeSn, at 1.7 and 2.6 times the measured."}, "notes": ["BoltzTraP2 interpolated the bands from 8750 irreducible k-points. The sums over the Fermi surface are at 300 K, without spin–orbit coupling. The plasma frequency is Drude's, unscreened. All electrons are taken to have one mean free path λ, which isn't calculated. Correlations that make electrons heavier are left out.", "These are the figures of the magnetic order that is given, and can change much with that order.", "The remaining notes are on the crystal's structure and ground state.", "A non-collinear magnetic order, of which none was calculated, may be lower.", "r²SCAN can give a metal moments that are too large, or that the real one lacks, and can choose the wrong order."], "caution": "Some of these results are doubtful; see the notes after them.", "structure": {"cell": {"a": 15.352, "b": 4.527, "c": 5.415, "beta": 89.65}, "sites": [["Nb", "4i", 0.0931, 0, 0.4443], ["Nb", "4i", 0.1824, 0, 0.903], ["Nb", "4i", 0.36, 0, 0.814], ["Nb", "4i", 0.4543, 0, 0.2664], ["V", "4i", 0.2727, 0, 0.3684], ["Mo", "2a", 0, 0, 0]], "relaxed_in": "r²SCAN", "starting_structure": "a calculated one from the Alexandria database"}, "values": {"plasma_frequency_eV": 3.57, "rms_fermi_velocity_1e5_m_per_s": 2.82, "resistivity_times_mean_free_path_1e-16_ohm_m2": 12.1, "lowest_plasma_frequency_eV": 3.23, "highest_plasma_frequency_eV": 4.0, "resistivity_times_mean_free_path_along_best_axis_1e-16_ohm_m2": 9.93, "resistivity_times_mean_free_path_along_worst_axis_1e-16_ohm_m2": 15.0}, "ground_state": {"method": "r²SCAN", "program": "dft", "energy_above_hull_meV_per_atom": 45, "magnetic_order": "antiferromagnetic"}, "notes_on_the_results": {"notes": ["The plasma frequency is 4.00 eV at 5° from a, 3.44 along b and 3.23 at 5° from the normal to the ab plane, with a root mean square of 3.57. On their own k-mesh, these sums have 1.05 states per eV and atom at the Fermi level.", "The resistivity times λ is 9.93 × 10⁻¹⁶ Ω m² at 5° from a, 12.5 along b and 15.0 at 5° from the normal to the ab plane, with a harmonic mean of 12.1.", "These figures aren't quite converged: between the two densest k-meshes that were used, the lowest, the middle and the highest plasma frequency differ by 0.12, 0.14 and 0.08 eV, and their root mean square by 3%."]}, "run_times": {"this_property": ["r²SCAN single point with band energies, 49 runs (22 atoms, 288 k-points, spin-polarised): from 62 s (bands at 285 k-points) to 3.2 min (bands at 320 k-points) on 16 vCPUs, summing to 90 min.", "BoltzTraP2, band interpolation and Boltzmann transport, 5 runs (22 atoms, 40 bands): from 6 s (69 irreducible k-points) to 52 s (2,973 irreducible k-points) on 4 vCPUs (Intel Xeon), summing to 83 s.", "BoltzTraP2, band interpolation and Boltzmann transport (22 atoms, 40 bands, 8,750 irreducible k-points): 5.3 min on 32 vCPUs (Intel Xeon).", "Together these used 27 vCPU-hours."]}}